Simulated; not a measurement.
{"formula": "YIrAsO", "space_group": "P4/nmm", "property": "Mössbauer parameters", "of": {"nucleus": "193Ir"}, "method": {"name": "r²SCAN", "program": "dft", "known_error": "These runs use's own PAW data, which differ from the ground state's."}, "notes": ["Spin–orbit coupling is left out, which can move the gradients at and beside Ir. In our tests it moved some heavy elements' by next to nothing, and Bi's in Bi₂Se₃ by over half."], "values": {"sites": {"Ir": {"isomer_shift_mm_per_s": -0.79, "quadrupole_splitting_mm_per_s": 1.0, "Vzz_1e21_V_per_m2": 6.48, "asymmetry": 0, "Vzz_axis": "along c"}}}, "structure": {"origin_choice": 2, "cell": {"a": 4.008, "c": 8.14}, "sites": [["Y", "2c", 0.25, 0.25, 0.3706], ["Ir", "2a", 0.75, 0.25, 0], ["As", "2c", 0.25, 0.25, 0.8263], ["O", "2b", 0.75, 0.25, 0.5]], "relaxed_in": "r²SCAN", "starting_structure": "a calculated one from the Open Quantum Materials Database"}, "ground_state": {"method": "r²SCAN", "program": "dft", "energy_above_hull_meV_per_atom": 46, "magnetic_order": "none"}, "notes_on_the_results": {"notes": ["The parameters are for atoms at rest. Velocities are for the γ ray of 73 keV. The splitting has the sign of eQVzz, for the ground level's tabulated quadrupole moment Q of +751 mb (Stone, IAEA, INDC(NDS)-0833, 2021).", "By Löwdin's projections in the DFT code, Ir's d orbitals hold 8.10 electrons, and dxy + dx²−y² − (dxz + dyz)/2 − dz² is −0.15, with z along the axis of Vzz. These counts move charge from anions to cations, so they compare only between sites with like neighbours, and to about 0.03 electron. A positive imbalance makes Vzz more positive, but uneven p orbitals, which aren't counted, often outweigh it.", "The isomer shift is against Ir metal, from the density at the nucleus by a straight line that is fitted to the measured shifts of 7 sites. So few sites make the known error itself unsure, and five of them are complex ions, which we calculated in salts of our own choice."]}, "run_times": {"this_property": ["r²SCAN single point with electric field gradients (8 atoms, 2,800 k-points): 38 s on 4 vCPUs (Intel Xeon).", "r²SCAN single point with electric field gradients on a coarser k-mesh as a check (8 atoms, 1,440 k-points): 28 s on 4 vCPUs (Intel Xeon).", "r²SCAN single point (8 atoms, 648 k-points): 14 s on 4 vCPUs (AMD EPYC).", "Together these used 5.3 vCPU-minutes."]}}